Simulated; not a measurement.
{"formula": "MgInSn", "space_group": "I4mm", "property": "Bader charges", "method": {"name": "r²SCAN, with Bader's analysis of the density", "program": "our DFT code", "known_error": "In our tests on over 100 crystals, our DFT code's and VASP's mean charges of an element differed by 0.01 e in the median, and by about 0.3 e at most, in perchlorates, where our DFT code's match a calculation with all the electrons."}, "notes": ["A Bader charge is not an oxidation state: in a salt it's usually smaller, and in an alloy it also counts how the atoms share the space.", "Our own script averages the atoms' charges, and gives any maximum of the density on a bond between two like atoms of a non-metal or metalloid to those atoms.", "Electrons between the atoms, as in an electride, count as an atom's unless the density has a maximum there.", "The values leave out spin–orbit coupling.", "The remaining notes are on the crystal's structure and ground state.", "r²SCAN puts grey tin, the reference for Sn, about 0.1 eV per atom too far below white tin, the metal (against the real difference in Mehl et al., arXiv:2010.07168). So a metal's formation energy can be about 0.1 eV too high for each Sn atom, as our fit to measured intermetallics also finds, with a wide scatter. That changes its energy above the hull only where elemental Sn is a competing phase."], "caution": "The crystal's structure or ground state is in some doubt; see the notes after the results.", "values": {"mean_charges_e": {"Mg": 1.4, "In": -0.57, "Sn": -0.83}, "mean_basin_volumes_Å3": {"Mg": 8.5, "In": 31.1, "Sn": 33.8}}, "structure": {"cell": {"a": 3.364, "c": 12.985}, "sites": [["Mg", "2a", 0, 0, 0], ["In", "2a", 0, 0, 0.3388], ["Sn", "2a", 0, 0, 0.6586]], "relaxed_in": "r²SCAN", "starting_structure": "a calculated one from the Alexandria database"}, "ground_state": {"method": "r²SCAN", "program": "our DFT code", "energy_above_hull_meV_per_atom": 123, "magnetic_order": "none"}, "notes_on_the_results": {"notes": ["The remaining notes are on the crystal's structure and ground state.", "Another structure of this formula, one from Alexandria in space group P-62m, lies 57 meV per atom below the crystal."]}, "run_times": {"this_property": ["Our DFT code, r²SCAN single point with Bader charges (3 atoms, 3,087 k-points): 17 s on 4 vCPUs (AMD EPYC)."]}}